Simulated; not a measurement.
{"material": "P-6m2 LiPd(10-10) on Pm-3m PdCu₃(100)", "family": "joints between two conductors", "design": {"substrate": "PdCu3", "film": "LiPd", "fit": 1}, "method": "One abrupt interface between two stoichiometric slabs in vacuum, at 0 K, with the film strained to the substrate. Indices are on the axes of each space group's standard setting. Each crystal was relaxed beforehand in r²SCAN+rVV10 in VASP. The learned potential PET-MAD ranked its faces and endings, and with D3 chose the arrangement, and but for magnetic metals and some other magnets set the film's thinning and inner displacements and each slab's far face, which DFT holds as they are. r²SCAN+rVV10 in our DFT code (PAW, 480 eV, dipole correction) relaxed up to 6 Å on each side of the interface, and the same atoms of each slab alone, for up to three pairs of endings. The values are those of the pair with the highest work of separation less the cost of its two cuts, which is the potential's less what the bare slabs gain in DFT. That pair's bare film is then compared, by its shape, with a table, made once beforehand, of the substrates that this library's calculations relaxed for the same cut of its face. Here the most like of them lies clearly above the lowest in a cell that tiles this one, of those with no more paired anions. So the film is also started from that lowest slab, strained to fit, and relaxed and run in the same way as the search's. It ends 0.40 J/m² lower, so the work of separation, the film's bare levels and the contact potential are that film's.", "check_against_measurements": {"summary": "The works were compared with published values for 30 pairs. The 6 pairs of solid elements, whose values rest on estimated surface energies, were 0.27 J/m² off (root mean square), but the 24 of a metal on a carbide, nitride or boride, mostly measured as liquid drops and then raised by 28% (the median by which the solid metals' calculated surface energies exceed their liquids' measured surface tensions), were 1.3 J/m² too high on average, and their differences hardly beat predicting none (1.15 against 1.26 J/m²). The work functions of 41 faces, nearly all of elements, were 0.31 eV off, and 0.11 eV too low on average. Works between other compounds, and the distance, are unchecked. About a fifth of the library was added after this comparison: most of its magnets, ordered alloys and semimetals, every crystal of over 24 atoms, and those with Pr, Nd or a noble gas.", "properties": {"work of separation": {"bar": "missed, with an error in a change of 1.18 J/m², against a bar of 0.45 and 1.44 for predicting no change", "least_change_taken_as_resolved": "1.45 J/m²"}, "contact potential": {"bar": "missed, with an error in a change of 0.41 eV, against a bar of 0.30 and 0.82 for predicting no change", "least_change_taken_as_resolved": "0.45 eV"}}}, "warnings": ["Nothing tests how far the two crystals would react in time, or whether this interface could be grown. Other faces, endings or oxygen contents can give very different values."], "caution": "Some of these results are doubtful; see the notes after them.", "substrate": {"formula": "PdCu3", "space_group": "Pm-3m", "lattice_lengths_A": [3.665, 3.665, 3.665], "face": "(100)", "cells_in_the_ending": 1, "outer_planes_before_relaxing": "Cu₂, PdCu at 1.8 Å", "on_the_relaxed_bare_face": "each element's outermost atom lies at a depth of 0.0 Å for Cu and 1.8 Å for Pd", "bare_work_function_eV": 4.65}, "film": {"formula": "LiPd", "space_group": "P-6m2", "lattice_lengths_A": [2.76, 2.76, 4.127], "face": "(10-10)", "cells_in_the_ending": 1, "outer_planes_before_relaxing": "Pd, Li at 0.8 Å, Pd at 2.4 Å", "on_the_relaxed_bare_face": "each element's outermost atom lies at a depth of 0.0 Å for Li and 1.0 Å for Pd", "note": "The lattice lengths are the unstrained crystal's, and the bare levels the strained film's.", "bare_work_function_eV": 3.14}, "fit": "6 cells of LiPd(10-10) on 5 of PdCu₃(100), with [1-210] along [012], in 67.2 Å² and 140 atoms; the film is strained by −0.7% and −1.0% in the plane and +0.9% along its normal", "values": {"work_of_separation_J_per_m2": 2.77, "shortest_distance_across_A": 2.39, "contact_potential_eV": -1.51}, "standard_errors": {}, "definitions": {"work_of_separation_J_per_m2": "The energy to part the interface into two relaxed slabs, with the film still strained.", "shortest_distance_across_A": "The shortest distance between an atom of the substrate and one of the film.", "contact_potential_eV": "The film's work function less the substrate's, on the bare faces that join."}, "search": ["the learned potential PET-MAD, with D3's dispersion, relaxed 32 placings of 2 pairs of endings, and has a work of separation of 3.54 J/m² for this one, against its own bare slabs", "PdCu₃ ends, before relaxing and in one cell of its face, in Cu₂, PdCu at 1.8 Å", "LiPd ends, before relaxing and in one cell of its face, in Pd, Li at 0.8 Å, Pd at 2.4 Å"], "other_endings": ["with PdCu₃ ending in PdCu, Cu₂ at 1.8 Å, the search's own cells rank 0.11 J/m² behind in the same DFT, and that pair was taken no further"], "bonding": "shortest distance across 2.39 Å (Pd–Cu, the film's atom first); contacts within 1.17 times their covalent radii and 0.7 Å of both atoms' shortest: Pd–Cu 31.3 per nm² at 2.39–3.05 Å, Li–Cu 16.4 per nm² at 2.65–3.01 Å", "structure": {"cell_A": [[3.665, 7.33, 0.0], [-7.33, 3.665, 0.0], [0.0, 0.0, 38.4]], "symbols": "Pd Cu Cu Cu Pd Cu Cu Cu Pd Cu Cu Cu Pd Cu Cu Cu Pd Cu Cu Cu Pd Cu Cu Cu Pd Cu Cu Cu Pd Cu Cu Cu Pd Cu Cu Cu Pd Cu Cu Cu Pd Cu Cu Cu Pd Cu Cu Cu Pd Cu Cu Cu Pd Cu Cu Cu Pd Cu Cu Cu Pd Cu Cu Cu Pd Cu Cu Cu Pd Cu Cu Cu Pd Cu Cu Cu Pd Cu Cu Cu Li Pd Li Pd Li Pd Li Pd Li Pd Li Pd Li Pd Li Pd Li Pd Li Pd Li Pd Li Pd Li Pd Li Pd Li Pd Li Pd Li Pd Li Pd Li Pd Li Pd Li Pd Li Pd Li Pd Li Pd Li Pd Li Pd Li Pd Li Pd Li Pd Li Pd", "substrate_atoms": 80, "positions_from_the_learned_potential_A": [[-3.67, 3.66, 6.64], [-1.83, 5.5, 6.81], [-3.66, 5.5, 8.49], [-1.83, 3.66, 8.49], [-3.67, 3.66, 10.31], [-1.83, 5.5, 10.31], [-3.67, 5.5, 12.11], [-1.83, 3.67, 12.11], [-3.67, 3.67, 13.95], [-1.83, 5.5, 13.95], [-3.66, 5.49, 15.75], [-1.84, 3.66, 15.76], [-3.69, 3.66, 17.56], [-1.87, 5.45, 17.59], [-3.8, 5.53, 19.43], [-1.89, 3.51, 19.35], [-3.67, 7.33, 6.64], [-1.83, 9.16, 6.81], [-3.66, 9.16, 8.49], [-1.83, 7.33, 8.49], [-3.67, 7.33, 10.31], [-1.83, 9.16, 10.31], [-3.67, 9.16, 12.11], [-1.83, 7.33, 12.11], [-3.67, 7.33, 13.95], [-1.83, 9.16, 13.95], [-3.67, 9.19, 15.74], [-1.82, 7.31, 15.74], [-3.64, 7.34, 17.52], [-1.84, 9.15, 17.48], [-3.47, 9.22, 19.35], [-1.95, 7.2, 19.36], [3.66, 7.33, 6.64], [-5.5, 5.5, 6.81], [0.0, 1.83, 8.49], [-5.5, 3.66, 8.49], [-3.67, 11.0, 10.31], [-5.5, 5.5, 10.31], [0.0, 1.83, 12.11], [-5.5, 3.67, 12.11], [0.0, 0.0, 13.95], [-5.5, 5.5, 13.95], [-0.01, 1.84, 15.76], [-5.5, 3.68, 15.75], [0.02, 0.05, 17.61], [-5.49, 5.53, 17.55], [0.1, 1.95, 19.36], [-5.4, 3.68, 19.42], [-0.0, 3.66, 6.64], [1.83, 5.5, 6.81], [0.0, 5.5, 8.49], [1.83, 3.66, 8.49], [-0.0, 3.66, 10.31], [1.83, 5.5, 10.31], [0.0, 5.5, 12.11], [-5.5, 7.33, 12.11], [0.0, 3.67, 13.95], [1.83, 5.5, 13.95], [-0.01, 5.49, 15.73], [1.83, 3.68, 15.75], [-0.0, 3.71, 17.57], [1.87, 5.56, 17.53], [-0.01, 5.45, 19.52], [1.93, 3.89, 19.26], [-0.0, 7.33, 6.64], [-1.83, 1.83, 6.81], [0.0, 9.16, 8.49], [1.83, 7.33, 8.49], [-0.0, 7.33, 10.31], [-1.83, 1.83, 10.31], [-3.67, 1.83, 12.11], [1.83, 7.33, 12.11], [0.0, 7.33, 13.95], [-1.83, 1.83, 13.95], [0.01, 9.14, 15.76], [1.84, 7.35, 15.76], [-0.01, 7.24, 17.58], [-1.85, 1.8, 17.58], [-0.19, 9.02, 19.27], [1.84, 7.4, 19.53], [-3.31, 7.0, 31.76], [-0.86, 7.31, 30.78], [-2.69, 8.23, 29.26], [-1.47, 6.09, 28.4], [-3.31, 7.0, 26.83], [-0.85, 7.33, 26.02], [-2.7, 8.22, 24.35], [-1.46, 6.17, 23.64], [-2.02, 9.32, 21.62], [-0.46, 7.3, 21.31], [0.36, 5.17, 31.76], [-4.53, 9.14, 30.78], [0.98, 6.4, 29.26], [-5.14, 7.92, 28.4], [0.36, 5.17, 26.83], [-4.54, 9.11, 26.02], [0.96, 6.39, 24.34], [-5.16, 7.84, 23.65], [1.69, 7.79, 22.13], [2.36, 5.49, 21.29], [-4.53, 4.56, 31.76], [-2.08, 4.86, 30.78], [-3.91, 5.79, 29.26], [-2.69, 3.64, 28.4], [-4.53, 4.56, 26.83], [-2.07, 4.9, 26.03], [-3.92, 5.77, 24.33], [-2.6, 3.71, 23.67], [-3.37, 7.16, 21.67], [-2.07, 5.09, 21.26], [-0.86, 2.73, 31.76], [-5.75, 6.69, 30.78], [-0.25, 3.95, 29.26], [-6.36, 5.48, 28.4], [-0.86, 2.73, 26.83], [-5.75, 6.66, 26.02], [-0.24, 3.93, 24.45], [-6.45, 5.4, 23.66], [0.22, 4.98, 22.11], [-5.79, 6.48, 21.36], [-2.09, 9.45, 31.76], [-3.3, 2.42, 30.78], [-5.13, 3.34, 29.26], [-0.25, 8.53, 28.4], [-2.08, 9.45, 26.83], [-3.3, 2.45, 26.02], [-5.14, 3.33, 24.34], [-0.24, 8.6, 23.66], [-4.53, 4.52, 21.94], [-3.21, 2.59, 21.38], [1.58, 7.61, 31.76], [-6.97, 4.25, 30.78], [-1.47, 1.51, 29.26], [-3.91, 10.36, 28.4], [1.58, 7.61, 26.83], [-6.98, 4.22, 26.02], [-1.48, 1.51, 24.45], [-3.93, 10.27, 23.65], [-0.84, 2.73, 21.76], [-7.04, 4.03, 21.28]], "relaxed_positions_A": [[-3.67, 3.66, 6.64], [-1.83, 5.5, 6.81], [-3.66, 5.5, 8.49], [-1.83, 3.66, 8.49], [-3.67, 3.66, 10.31], [-1.83, 5.5, 10.31], [-3.67, 5.5, 12.11], [-1.83, 3.67, 12.11], [-3.67, 3.67, 13.95], [-1.83, 5.5, 13.95], [-3.66, 5.49, 15.75], [-1.84, 3.65, 15.77], [-3.69, 3.66, 17.58], [-1.87, 5.46, 17.6], [-3.8, 5.53, 19.44], [-1.89, 3.52, 19.37], [-3.67, 7.33, 6.64], [-1.83, 9.16, 6.81], [-3.66, 9.16, 8.49], [-1.83, 7.33, 8.49], [-3.67, 7.33, 10.31], [-1.83, 9.16, 10.31], [-3.67, 9.16, 12.11], [-1.83, 7.33, 12.11], [-3.67, 7.33, 13.95], [-1.83, 9.16, 13.95], [-3.66, 9.19, 15.76], [-1.82, 7.31, 15.75], [-3.65, 7.33, 17.54], [-1.83, 9.15, 17.51], [-3.48, 9.21, 19.35], [-1.94, 7.21, 19.36], [3.66, 7.33, 6.64], [-5.5, 5.5, 6.81], [0.0, 1.83, 8.49], [-5.5, 3.66, 8.49], [-3.67, 11.0, 10.31], [-5.5, 5.5, 10.31], [0.0, 1.83, 12.11], [-5.5, 3.67, 12.11], [0.0, 0.0, 13.95], [-5.5, 5.5, 13.95], [-0.01, 1.84, 15.77], [-5.51, 3.68, 15.76], [0.02, 0.04, 17.63], [-5.49, 5.53, 17.56], [0.11, 1.95, 19.38], [-5.41, 3.68, 19.43], [-0.0, 3.66, 6.64], [1.83, 5.5, 6.81], [0.0, 5.5, 8.49], [1.83, 3.66, 8.49], [0.0, 3.66, 10.31], [1.83, 5.5, 10.31], [0.0, 5.5, 12.11], [-5.5, 7.33, 12.11], [0.0, 3.67, 13.95], [1.83, 5.5, 13.95], [-0.0, 5.49, 15.74], [1.83, 3.68, 15.76], [-0.01, 3.71, 17.59], [1.86, 5.55, 17.55], [-0.03, 5.46, 19.52], [1.91, 3.89, 19.29], [-0.0, 7.33, 6.64], [-1.83, 1.83, 6.81], [0.0, 9.16, 8.49], [1.83, 7.33, 8.49], [0.0, 7.33, 10.31], [-1.83, 1.83, 10.31], [-3.67, 1.83, 12.11], [1.83, 7.33, 12.11], [0.0, 7.33, 13.95], [-1.83, 1.83, 13.95], [0.01, 9.15, 15.77], [1.84, 7.34, 15.77], [-0.0, 7.24, 17.6], [-1.84, 1.8, 17.6], [-0.15, 9.03, 19.28], [1.84, 7.36, 19.53], [-3.31, 7.0, 31.86], [-0.87, 7.3, 30.88], [-2.69, 8.23, 29.36], [-1.48, 6.08, 28.5], [-3.31, 7.0, 26.93], [-0.86, 7.33, 26.09], [-2.7, 8.22, 24.43], [-1.46, 6.16, 23.69], [-2.04, 9.33, 21.61], [-0.48, 7.3, 21.34], [0.35, 5.17, 31.86], [-4.53, 9.13, 30.88], [0.97, 6.39, 29.36], [-5.14, 7.92, 28.5], [0.35, 5.17, 26.93], [-4.55, 9.11, 26.1], [0.96, 6.39, 24.43], [-5.17, 7.86, 23.71], [1.69, 7.77, 22.16], [2.42, 5.48, 21.34], [-4.53, 4.55, 31.86], [-2.09, 4.86, 30.88], [-3.92, 5.78, 29.36], [-2.7, 3.64, 28.5], [-4.53, 4.56, 26.93], [-2.08, 4.9, 26.1], [-3.93, 5.78, 24.39], [-2.63, 3.72, 23.72], [-3.35, 7.15, 21.68], [-2.07, 5.08, 21.29], [-0.87, 2.72, 31.86], [-5.75, 6.69, 30.88], [-0.25, 3.95, 29.36], [-6.36, 5.47, 28.5], [-0.87, 2.72, 26.93], [-5.76, 6.66, 26.09], [-0.25, 3.94, 24.51], [-6.43, 5.4, 23.72], [0.23, 4.99, 22.12], [-5.79, 6.51, 21.41], [-2.09, 9.44, 31.86], [-3.31, 2.42, 30.88], [-5.14, 3.34, 29.36], [-0.25, 8.53, 28.5], [-2.09, 9.44, 26.93], [-3.3, 2.45, 26.09], [-5.14, 3.33, 24.4], [-0.24, 8.59, 23.71], [-4.53, 4.53, 21.94], [-3.22, 2.57, 21.43], [1.57, 7.61, 31.86], [-6.98, 4.25, 30.88], [-1.47, 1.51, 29.36], [-3.92, 10.36, 28.5], [1.58, 7.61, 26.93], [-6.98, 4.22, 26.1], [-1.48, 1.52, 24.51], [-3.94, 10.28, 23.71], [-0.85, 2.74, 21.75], [-7.04, 4.06, 21.32]], "largest_force_eV_per_A": 0.016}, "notes_on_the_results": {"warnings": ["Alone, the slab of LiPd has rearranged, moving an atom of Li by 2.3 Å. Its bare levels are that slab's, and the work is measured against it.", "The joined cell is the search's own, and wasn't started again from the lower bare film, so it may not be the lowest. A lower one would have a higher work, and could have another line-up and dipole.", "The comparison with measurements had each search's own bare slabs and joined cell, so it doesn't test a work that is found this way."]}, "run_times": ["structure search with the learned potential PET-MAD and D3 (140 atoms): 215 s on 16 vCPUs (AMD EPYC).", "r²SCAN+rVV10 relaxation of a slab in our DFT code, 5 runs (60 to 140 atoms): 36 to 343 s each on 16 vCPUs (AMD EPYC, Intel Xeon).", "r²SCAN+rVV10 single point of a slab in our DFT code, 5 runs (60 to 140 atoms): 59 to 352 s each on 16 vCPUs (AMD EPYC, Intel Xeon).", "r²SCAN+rVV10 relaxation of the film that starts from the table's slab in our DFT code (60 atoms): 31 s on 16 vCPUs (Intel Xeon).", "r²SCAN+rVV10 single point of the film that starts from the table's slab in our DFT code (60 atoms): 84 s on 16 vCPUs (Intel Xeon)."]}